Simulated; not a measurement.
{"formula": "MgCd2ZnSe4", "space_group": "I-4", "property": "band gap under pressure", "method": {"name": "r²SCAN+rVV10, from cells of slightly less and more volume with the shape and atoms relaxed, at 0 K", "program": "dft", "known_error": "In our tests of r²SCAN on nine mostly stiff crystals without moments, the gap's dE/d ln V was on average 1.0 eV from the measured one and its dE/dP 7 meV per GPa, though a soft crystal's error per GPa can be many times that."}, "notes": ["The remaining notes are on the crystal's structure and ground state.", "The gap in r²SCAN+rVV10 is typically 20 to 30% too narrow, by our tests."], "values": {"gap_slope_with_pressure_meV_per_GPa": 57.1, "gap_slope_with_log_volume_eV": -3.21, "least_direct_gap_slope_with_log_volume_eV": -3.21, "hydrostatic_bulk_modulus_GPa": 56.2}, "structure": {"cell": {"a": 5.947, "c": 11.84}, "sites": [["Mg", "2a", 0, 0, 0], ["Cd", "2b", 0, 0, 0.5], ["Cd", "2c", 0, 0.5, 0.25], ["Zn", "2d", 0, 0.5, 0.75], ["Se", "8g", 0.2298, 0.258, 0.8716]], "relaxed_in": "r²SCAN+rVV10", "starting_structure": "a calculated one from the Open Quantum Materials Database"}, "ground_state": {"method": "r²SCAN+rVV10", "program": "dft", "energy_above_hull_meV_per_atom": 12, "band_gap_eV": 1.72, "magnetic_order": "none"}, "notes_on_the_results": {"notes": ["With 2% less and more volume (steps of 0.02 in ln V), and the shape and atoms relaxed, the pressure changes by +1.17 and −1.07 GPa, which is a bulk modulus of 56.2 GPa. Each 1% of volume changes a by 0.33% and c by 0.33%.", "The r²SCAN+rVV10 gap changes by +64 meV when squeezed and by −64 meV when stretched, so dE/d ln V is −3.21 eV and dE/dP is 57.1 meV per GPa.", "The gap stays direct, so the least direct gap has nearly the same slope."]}, "run_times": {"this_property": ["r²SCAN+rVV10 relaxation in a fixed cell, 5 runs (8 atoms, 200 k-points): from 12 s (1 step) to 51 s (2 steps) on 16 vCPUs, summing to 2.2 min.", "r²SCAN+rVV10 single point with band energies, 3 runs (8 atoms, 4×4×4 k-mesh, bands at 44 k-points): 18 to 42 s each on 4 vCPUs (AMD EPYC), summing to 90 s.", "Together these used 41 vCPU-minutes."]}}